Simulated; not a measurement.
{"formula": "AgCuSn2Te4", "space_group": "Fmm2", "property": "orbital make-up of the electronic states", "method": {"name": "r²SCAN+rVV10, with Löwdin's projections of the states", "program": "our DFT code", "known_error": "In our tests on 61 crystals, our DFT code and VASP agreed within 0.05 eV on a centre and 1 point on a share nine times in ten, but another choice of orbitals often changes a share by 10 to 60% of itself, and typically moves a centre by 0.1 eV, or by 0.3 for an early metal's d and 0.7 for a metal's p."}, "notes": ["Our DFT code projects the states on free atoms' orbitals, made orthogonal by Löwdin's method, and our own script averages over energy, so counts and shares are approximate.", "A shell's centre is the mean energy of the middle 80% of its filled states, over all its element's atoms, and its marks are the means around their 10% and 90% points. Its count includes its share of the bonds, so a formally empty shell has one too.", "Energies are from the Fermi level, and states are counted down to −12 eV, or −17 for Sn 5s, Sn 5p, Te 5s and Te 5p. A shell may have gaps between its marks, so its centre is a mean and needn't be a level. Weight in a distant band can pull a mark far out, and the centre too.", "Densities of states are of both spins, and are converged to about 5%, except beside narrow peaks and in dips. Those at the Fermi level are averaged over about 0.1 eV, so beside a steep edge they take in its tail.", "The rest of the states lies in shells that aren't named, such as most elements' outer s, or in no orbital, as between the atoms. Most metals' empty p shells aren't projected on, so their neighbours' counts and shares take in part of that weight.", "These states are calculated without spin–orbit coupling, which would split Sn 5p and Te 5p.", "The remaining notes are on the crystal's structure and ground state.", "r²SCAN+rVV10 puts Cu's and Ag's filled d levels too high, so such a compound's gap is typically 0.6 to 1.1 eV too narrow, and can close."], "structure": {"cell": {"a": 8.866, "b": 10.718, "c": 10.409}, "sites": [["Ag", "4a", 0, 0, 0], ["Cu", "4a", 0, 0, 0.5017], ["Sn", "8b", 0.25, 0.25, 0.2394], ["Te", "8c", 0, 0.2328, 0.4162], ["Te", "8d", 0.2365, 0, 0.6409]], "relaxed_in": "r²SCAN+rVV10", "starting_structure": "a calculated one from the Alexandria database"}, "values": {"filled_shells": {"Ag 4d": {"electrons_per_atom": 9.9, "centre_eV": -4.13, "lower_mark_eV": -4.8, "upper_mark_eV": -2.7}, "Cu 3d": {"electrons_per_atom": 9.8, "centre_eV": -2.31, "lower_mark_eV": -3.4, "upper_mark_eV": -1.1}, "Sn 5s": {"electrons_per_atom": 1.6, "centre_eV": -7.25, "lower_mark_eV": -11.6, "upper_mark_eV": -1.9}, "Sn 5p": {"electrons_per_atom": 2.2, "centre_eV": null, "lower_mark_eV": null, "upper_mark_eV": -1.0}, "Te 5s": {"electrons_per_atom": 1.8, "centre_eV": -11.6, "lower_mark_eV": -12.4, "upper_mark_eV": -7.1}, "Te 5p": {"electrons_per_atom": 4.4, "centre_eV": -3.07, "lower_mark_eV": -5.7, "upper_mark_eV": -0.8}}, "states_at_the_fermi_level_per_eV_per_atom": 0.21, "mean_states_per_eV_per_atom_in_ranges_from_the_fermi_level": {"−1.5 to 0 eV": 0.59, "−0.3 to 0 eV": 0.24, "0 to 0.3 eV": 0.18, "0 to 1.5 eV": 0.21}, "shares_at_the_fermi_level_percent": {"Te 5p": 52, "Sn 5p": 17, "Sn 5s": 14, "Cu 3d": 8, "Te 5s": 4, "Ag 4d": 2, "the rest": 4}, "states_at_the_fermi_level_per_eV_per_atom_of_its_element": {"Ag 4d": 0.033, "Cu 3d": 0.13, "Sn 5s": 0.11, "Sn 5p": 0.14, "Te 5s": 0.015, "Te 5p": 0.21}}, "ground_state": {"method": "r²SCAN+rVV10", "program": "our DFT code", "energy_above_hull_meV_per_atom": 109, "magnetic_order": "none"}, "notes_on_the_results": {"notes": ["Part of Sn 5p lies far down, among the s bands, which pull its lower mark down to −11.3 eV, and can pull its centre too, which comes out at −4.18 eV, so neither is given as a value.", "Within 1.5 eV of the Fermi level the density of states, per eV and atom and averaged over about 0.1 eV, is highest (0.87) at −0.90 eV. Within 1.5 eV of the Fermi level it is lowest (0.17) at +0.15 eV."]}, "run_times": {"this_property": ["Our DFT code, r²SCAN+rVV10 single point with density of states (8 atoms, 7×7×7 k-mesh, 12×12×12 k-mesh for the density of states): 56 s on 16 vCPUs (AMD EPYC)."]}}